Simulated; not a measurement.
{"formula": "CsBiF6", "space_group": "R-3", "property": "point defect", "of": {"defect": "Sn on Bi's site"}, "method": {"name": "HSE06 supercell at one k-point, with the atoms held where r²SCAN left them after a search in PBEsol, and corrected for its size", "program": "VASP 6.6.1, with our DFT code for the band gap and the permittivities, and pydefect 0.10.1 for the correction", "known_error": "Only two deep acceptors' levels were checked, which were 0.06 and 0.13 eV deeper than measured; it binds localised holes less deeply than our study in r²SCAN, by up to 2 eV in the widest gaps."}, "notes": ["Charges from +1 to −1 were calculated, in a supercell of 48 atoms whose images lie 9.6 Å apart. There, at one mean-value k-point, away from Γ, VASP relaxed eleven defect structures with PBEsol, and then, with r²SCAN, the best at each charge that the defect held. A relaxation stops, often at its first step in the second functional, once it is predicted to gain under 4 meV more in the first or 8 meV in the second, and that gain is counted. One that runs out of steps may have up to 50 meV left. The size correction (after Kumagai and Oba) uses a static permittivity of 5.0 to 5.3 by axis.", "Only the nearest neighbours are listed, so longer bonds may be left out.", "In such a compound of Bi, HSE06's gap may be too wide as well as too narrow, and the levels' depths err with it.", "The remaining notes are on the crystal's structure and ground state.", "The gap of a halide in r²SCAN is typically 25 to 35% too narrow, by our tests."], "caution": "Some of these results are doubtful; see the notes after them.", "values": {"host_band_gap_eV": 5.4, "stable_charges": [0, -1], "further_charges_may_be_stable": true, "transition_levels": [{"charges": "0/-1", "above_valence_band_eV": 2.31, "below_conduction_band_eV": 3.09}]}, "structure": {"cell": {"a": 7.975, "c": 8.173}, "sites": [["Cs", "3a", 0, 0, 0], ["Bi", "3b", 0, 0, 0.5], ["F", "18f", 0.0503, 0.2229, 0.6456]], "relaxed_in": "r²SCAN", "starting_structure": "a measured one from the Crystallography Open Database"}, "ground_state": {"method": "r²SCAN", "program": "our DFT code", "energy_above_hull_meV_per_atom": 0, "magnetic_order": "none"}, "notes_on_the_results": {"notes": ["VASP then ran HSE06 on two of the defect's structures and on the perfect cell, with the atoms held. Those are the states that were stable in r²SCAN or might become so, and the hybrid hasn't tested any other charge. The valence-band top is the perfect cell's highest level, moved by r²SCAN's step from its k-point to the true top, and the gap of 5.4 eV is HSE06's by our DFT code. These values leave out spin–orbit coupling, which widens the ground state's gap by 0.02 eV.", "As the Fermi level rises through the gap, the defect's charge goes from 0 to −1. (0/−1) lies 2.31 eV above the valence-band top and 3.09 eV below the conduction-band bottom. No positive state was found to be stable in the gap (but no starting structure put a second hole into the first one's distortion).", "Counting from the valence-band top, the study from r²SCAN's energies, in the same gap, has (0/−1) at 3.61 eV. That study's energy at a charge of 0 isn't plain r²SCAN's, whose self-interaction tends to spread a carrier. The trapped hole's energy is taken from its orbital, as calculated in the same structure without that carrier.", "At a charge of −1, it has 6 F at 1.98 Å, where Bi had 6 F at 2.01 Å. At a charge of 0, with one unpaired electron and 96% of the atoms' spin on two F, it has 6 F at 1.95 to 2.06 Å, where Bi had 6 F at 2.01 Å.", "At a charge of 0, HSE06 leaves a force of 1.9 eV/Å, net of any in the perfect cell, on an atom, so that state might gain up to some tenths of an eV by relaxing. With self-interaction taken out, the study in r²SCAN traps a hole 3.61 eV from the valence-band top, at a charge of 0. Methods can differ by half an eV or more on such a carrier, even on one structure.", "At a charge of +1 at least one starting structure didn't settle, or rearranged the whole cell, and is left out."]}, "run_times": {"this_property": ["Our DFT code, r²SCAN single point (8 atoms, 81 k-points): 3 s on 4 vCPUs (AMD EPYC 9R45).", "Our DFT code, HSE06 single point with band energies (8 atoms, 54 k-points, bands at 1 k-point): 17 s on 16 vCPUs (Intel Xeon).", "Our DFT code, r²SCAN single point with band energies (8 atoms, 128 k-points, bands at 4 k-points): 7 s on 4 vCPUs (Intel Xeon).", "Our DFT code, r²SCAN DFPT Γ-point phonons, permittivity and Born charges with their ground state (8 atoms, 81 k-points, further k-points of its own for the field's response): 14 s on 16 vCPUs (AMD EPYC).", "pydefect, finite-size charge corrections, 19 runs: 2 to 4 s each on 4 vCPUs, summing to 48 s.", "Its runs, timed or not, include those on the perfect crystal, and the semilocal search for the defect's structures."]}}